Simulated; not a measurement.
{"formula": "Sr3MgIn", "space_group": "Cmcm", "property": "Bader charges", "method": {"name": "r²SCAN, with Bader's analysis of the density", "program": "our DFT code", "known_error": "In our tests on over 100 crystals, our DFT code's and VASP's mean charges of an element differed by 0.01 e in the median, and by about 0.3 e at most, in perchlorates, where our DFT code's match a calculation with all the electrons."}, "notes": ["Sites are numbered by element in the order of the structure's list, and are given only where an element's atoms differ by 0.05 e or more.", "A Bader charge is not an oxidation state: in a salt it's usually smaller, and in an alloy it also counts how the atoms share the space.", "Our own script averages the atoms' charges, and gives any maximum of the density on a bond between two like atoms of a non-metal or metalloid to those atoms.", "Electrons between the atoms, as in an electride, count as an atom's unless the density has a maximum there."], "structure": {"cell": {"a": 5.854, "b": 22.646, "c": 5.851}, "sites": [["Sr", "4c", 0, 0.0731, 0.25], ["Sr", "4c", 0, 0.2498, 0.25], ["Sr", "4c", 0, 0.4269, 0.25], ["Mg", "4c", 0, 0.6612, 0.25], ["In", "4c", 0, 0.8397, 0.25]], "relaxed_in": "r²SCAN", "starting_structure": "a calculated one from the Alexandria database"}, "values": {"mean_charges_e": {"Sr": 1.09, "Mg": -1.13, "In": -2.15}, "charges_of_unlike_sites_e": {"Sr1": 1.03, "Sr2": 1.21, "Sr3": 1.04}, "mean_basin_volumes_Å3": {"Sr": 28.0, "Mg": 49.3, "In": 60.7}}, "ground_state": {"method": "r²SCAN", "program": "our DFT code", "energy_above_hull_meV_per_atom": 45, "magnetic_order": "none"}, "run_times": {"this_property": ["Our DFT code, r²SCAN single point with Bader charges (10 atoms, 280 k-points): 13 s on 16 vCPUs (AMD EPYC)."]}}